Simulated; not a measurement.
{"formula": "Ca2Os2Ge2C", "space_group": "C2/m", "property": "orbital make-up of the electronic states", "method": {"name": "r²SCAN, with Löwdin's projections of the states", "program": "our DFT code", "known_error": "In our tests on 61 crystals, our DFT code and VASP agreed within 0.05 eV on a centre and 1 point on a share nine times in ten, but another choice of orbitals often changes a share by 10 to 60% of itself, and typically moves a centre by 0.1 eV, or by 0.3 for an early metal's d and 0.7 for a metal's p."}, "notes": ["Our DFT code projects the states on free atoms' orbitals, made orthogonal by Löwdin's method, and our own script averages over energy, so counts and shares are approximate.", "A shell's centre is the mean energy of the middle 80% of its filled states, over all its element's atoms, and its marks are the means around their 10% and 90% points. Its count includes its share of the bonds, so a formally empty shell has one too.", "Energies are from the Fermi level, and states are counted down to −12 eV, or −17 for Ge 4s, Ge 4p and C 2p. A shell may have gaps between its marks, so its centre is a mean and needn't be a level. Weight in a distant band can pull a mark far out, and the centre too.", "Densities of states are of both spins, and are converged to about 5%, except beside narrow peaks and in dips. Those at the Fermi level are averaged over about 0.1 eV, so beside a steep edge they take in its tail.", "The rest of the states lies in shells that aren't named, such as most elements' outer s, or in no orbital, as between the atoms. Most metals' empty p shells aren't projected on, so their neighbours' counts and shares take in part of that weight.", "The empty d shell of Ca is projected on for the shares, and not for the counts.", "The d shell of Ca is wide enough to take in part of the neighbours' states, so its weight at the Fermi level can be too high.", "These states are calculated without spin–orbit coupling, which would split Os 5d."], "values": {"filled_shells": {"Os 5d": {"electrons_per_atom": 7.1, "centre_eV": -3.03, "lower_mark_eV": -6.1, "upper_mark_eV": -0.8}, "Ge 4s": {"electrons_per_atom": 1.5, "centre_eV": -9.08, "lower_mark_eV": -10.4, "upper_mark_eV": -3.8}, "Ge 4p": {"electrons_per_atom": 3.2, "centre_eV": -3.32, "lower_mark_eV": -5.8, "upper_mark_eV": -1.2}, "C 2p": {"electrons_per_atom": 3.3, "centre_eV": -4.48, "lower_mark_eV": -5.9, "upper_mark_eV": -1.9}}, "states_at_the_fermi_level_per_eV_per_atom": 0.33, "mean_states_per_eV_per_atom_in_ranges_from_the_fermi_level": {"−1.5 to 0 eV": 0.51, "−0.3 to 0 eV": 0.42, "0 to 0.3 eV": 0.26, "0 to 1.5 eV": 0.31}, "shares_at_the_fermi_level_percent": {"Os 5d": 45, "Ca 3d": 20, "Ge 4p": 16, "C 2p": 5, "Ge 4s": 3, "the rest": 10}, "states_at_the_fermi_level_per_eV_per_atom_of_its_element": {"Ca 3d": 0.23, "Os 5d": 0.52, "Ge 4s": 0.038, "Ge 4p": 0.19, "C 2p": 0.12}}, "structure": {"cell": {"a": 11.068, "b": 4.141, "c": 7.143, "beta": 129.03}, "sites": [["Ca", "4i", 0.4334, 0, 0.7051], ["Os", "4i", 0.1988, 0, 0.0886], ["Ge", "4i", 0.1566, 0, 0.7045], ["C", "2a", 0, 0, 0]], "relaxed_in": "r²SCAN", "starting_structure": "a calculated one, made by putting other elements into a structure from the Materials Project or the Crystallography Open Database and relaxing it with the learned potential PET-OMat"}, "ground_state": {"method": "r²SCAN", "program": "our DFT code", "energy_above_hull_meV_per_atom": 0, "magnetic_order": "none"}, "notes_on_the_results": {"notes": ["Within 1.5 eV of the Fermi level the density of states, per eV and atom and averaged over about 0.1 eV, is highest (0.82) at −1.35 eV. It stays above half of that from −1.53 to −0.98 eV, which reaches beyond those 1.5 eV. Within 1.5 eV of the Fermi level it is lowest (0.19) at +0.40 eV."]}, "run_times": {"this_property": ["Our DFT code, r²SCAN single point with density of states, 2 runs (7 atoms, 10×10×10 k-mesh, 18×18×18 k-mesh for the density of states): 71 to 85 s each on 16 vCPUs (Intel Xeon).", "Of these, the runs added for the analysis of the shells (methods run: r²SCAN) used 19 vCPU-minutes.", "Of these, the runs added for the analysis of the Fermi level (methods run: r²SCAN) used 23 vCPU-minutes.", "A calculation may also rest on runs that weren't added for it."]}}